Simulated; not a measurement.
{"fragment": "COH", "formula": "CHO", "face": "IrSi(011)", "about": "Part of a network of reactions for the thermal atomic layer deposition of IrSi on itself. The slab was cut from the crystal at rev-vdW-DF2's lattice (a = 5.556, b = 3.295, c = 6.265 Å), and is 7.4 Å thick, with its lowest 50% of atoms held and Si outermost. In rev-vdW-DF2 it had the lowest surface energy, by only 1 to 3%, of 38 endings of 9 low-index faces that aren't polar, each in its smallest cell, at chemical potentials midway between those of the film's equilibria with its two neighbouring solids. In rev-vdW-DF2's tests of this slab with Cl, CO and an adatom, a finer k-mesh than the energies' moved an energy of adsorption by up to 0.03 eV (1.6%), and more held layers by 0.07 eV (4.1%), where the percentages are of those energies' mean size.", "method": "Plane-wave PAW DFT. rev-vdW-DF2 made the structures and vibrations, from starts that learned potentials proposed, and r²SCAN+rVV10, optB88-vdW and RPBE are single points on those structures. optB88-vdW is close kin to rev-vdW-DF2, so their agreement shows little, and RPBE has no dispersion, so it binds large fragments too weakly. A star marks what is adsorbed. Each fragment is alone in its cell on a clean face, where a film that grows is crowded and rough. Energies are electronic, with no zero-point energy unless they say so. The slab is Ir48Si48, with its lowest 48 atoms held, in a cell of 1.57 nm² by 22.5 Å, with a dipole correction. Its k-mesh is 2×2 shifted for structures and 2×2 shifted for energies, which are extrapolated from a Gaussian smearing of 0.2 eV. Each energy had a search for lower electronic states. rev-vdW-DF2's also tested for a magnet, and the other methods have spin only where it found one. Free molecules and solids were relaxed in rev-vdW-DF2 too, in cells and meshes of their own, and each method has one cutoff for them and the slab. Atoms count as bonded within 1.22 times the sum of their covalent radii plus 0.1 Å, and hollows of different stacking aren't told apart. Wavenumbers are with the slab held still, so by the reduced mass the stretch of a bond to one of its atoms is too low, by up to about half where that atom is much the lighter.", "search": "The learned potential PET-MAD relaxed 40 starts, which were made by docking it at random sites. It then tried 16 changes to the lowest. Another learned potential relaxed 48 more starts. DFT relaxed 5 of the proposed structures.", "known_errors": ["Against 9 binding energies of H, O and small molecules on Ru, Rh and Ir, derived from measurements, the mean absolute error was 0.33 eV (29% of the mean size) in rev-vdW-DF2, 0.49 (43%) in r²SCAN+rVV10, 0.33 (29%) in optB88-vdW and 0.29 (25%) in RPBE. In rev-vdW-DF2, all of them were too strong. RPBE's error is mostly that of NH₃ and two alkanes, which it binds too weakly or not at all. In rev-vdW-DF2, 7 differences between them of over 0.2 eV (0.61 on average) were 25% off, and 100% had the right sign. So rev-vdW-DF2 missed our pass mark (0.2 eV and 25%, with differences under 50% off and 85% right in sign). Trends between faces are barely tested. No measured case had a halogen, a precursor or a large ligand, or was on Mo or a compound.", "A random 75 early fragments were searched again, about three times as hard and from another seed. In rev-vdW-DF2 that found a state over 0.1 eV lower (3% of a mean formation energy) in 6 of them, by at most 0.8 eV. The larger ones among them had had about 50 to 65 starts on PET-MAD, where later ones have 112."], "first_starts_that_became_something_else_on_PET-MAD": {"CO* + H*": 4}, "formation_energy_eV": {"reaction": "CH4(g) + H2O(g) → COH* + 2.5 H2(g)", "rev-vdW-DF2": 1.91, "r²SCAN+rVV10": 2.09, "optB88-vdW": 1.89, "RPBE": 2.39, "range": "0.50 eV, 24% of their mean size (0.20 eV without RPBE)", "signs": "agree"}, "in_rev-vdW-DF2": {"bonded": "C to 2 Ir", "bonds_to_the_slab_Å": {"C1–Ir(s)": [1.94, 1.94]}, "own_bonds_Å": {"C1–O2": 1.31, "O2–H3": 0.98}, "bader_charge_e": -0.09, "bader_charges_e": {"C1": 0.42, "O2": -1.09, "H3": 0.58}, "work_function_eV": {"clean": 4.95, "with_it": 4.57}, "d_band_centre_of_the_bonded_atoms_when_clean_eV": -2.11, "largest_move_of_a_slab_atom_Å": 0.38, "wavenumbers_cm-1": "65 201 428 450 533 594 1182 1352 3522", "poses_and_their_eV_above_it_on_the_structures_mesh": [["C to 2 Ir", 0.0], ["C to 2 Ir", 0.02], ["C to 2 Ir and 1 Si", 0.29], ["C to 1 Ir and 1 Si", 0.41]], "structure_Å": "C1 0.00 0.00 1.00; O2 -0.19 0.05 2.29; H3 0.40 -0.60 2.74; Ir(s) -0.81 0.93 -0.49; Ir(s) 1.19 -0.91 -0.23"}, "run_times": ["a search for a fragment's poses with the learned potential PET-MAD (99 atoms): 191 s on 16 vCPUs (AMD EPYC).", "relaxations with a learned potential, and not DFT (99 atoms): 7 s on one shared H100.", "rev-vdW-DF2 relaxation of a slab, 6 runs (96 to 99 atoms): 55 to 108 s each on 16 vCPUs (AMD EPYC).", "rev-vdW-DF2 single point on a slab, with a search for lower electronic states, 3 runs (96 to 99 atoms): 24 to 241 s each on 16 vCPUs (AMD EPYC).", "r²SCAN+rVV10 single point on a slab, with a search for lower electronic states, 2 runs (96 to 99 atoms): 119 to 126 s each on 16 vCPUs (AMD EPYC).", "optB88-vdW single point on a slab, with a search for lower electronic states, 2 runs (96 to 99 atoms): 24 to 32 s each on 16 vCPUs (AMD EPYC).", "RPBE single point on a slab, with a search for lower electronic states, 2 runs (96 to 99 atoms): 22 s each on 16 vCPUs (AMD EPYC).", "rev-vdW-DF2 force constants of an adsorbate by finite differences in the DFT code (99 atoms): 277 s on 16 vCPUs (AMD EPYC)."]}